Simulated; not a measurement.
{"formula": "La2Co2Cu", "space_group": "Immm", "property": "orbital make-up of the electronic states", "method": {"name": "r²SCAN, with Löwdin's projections of the states", "program": "our DFT code", "known_error": "In our tests on 61 crystals, our DFT code and VASP agreed within 0.05 eV on a centre and 1 point on a share nine times in ten, but another choice of orbitals often changes a share by 10 to 60% of itself, and typically moves a centre by 0.1 eV, or by 0.3 for an early metal's d and 0.7 for a metal's p."}, "notes": ["Our DFT code projects the states on free atoms' orbitals, made orthogonal by Löwdin's method, and our own script averages over energy, so counts and shares are approximate.", "A shell's centre is the mean energy of the middle 80% of its filled states, over all its element's atoms, and its marks are the means around their 10% and 90% points. Its count includes its share of the bonds, so a formally empty shell has one too.", "Energies are from the Fermi level, and states are counted down to −12 eV, or −17 for La 5d. A shell may have gaps between its marks, so its centre is a mean and needn't be a level. Weight in a distant band can pull a mark far out, and the centre too.", "Densities of states are of both spins, and are converged to about 5%, except beside narrow peaks and in dips. Those at the Fermi level are averaged over about 0.1 eV, so beside a steep edge they take in its tail.", "The rest of the states lies in shells that aren't named, such as most elements' outer s, or in no orbital, as between the atoms. Most metals' empty p shells aren't projected on, so their neighbours' counts and shares take in part of that weight.", "The d shell of La is wide enough to take in part of the neighbours' states, so its weight in the filled states and at the Fermi level can be too high.", "The f shell of La is empty in the free atom, so its count is mixed in from other states, and its weight in the filled states and at the Fermi level depends much on the projection.", "The remaining notes are on the crystal's structure and ground state.", "r²SCAN puts the magnetic metals Cr, Fe and Co too low in energy beside many of their compounds, so one that has been made can seem unstable, most of all where that element is among its competing phases.", "r²SCAN can give a metal moments that are too large, or that the real one lacks, and can choose the wrong order."], "caution": "The crystal's structure or ground state is in some doubt; see the notes after the results.", "structure": {"cell": {"a": 4.6, "b": 4.805, "c": 9.018}, "sites": [["La", "4i", 0, 0, 0.3108], ["Co", "4g", 0, 0.2476, 0], ["Cu", "2b", 0, 0.5, 0.5]], "relaxed_in": "r²SCAN", "starting_structure": "a calculated one from the Alexandria database"}, "values": {"filled_shells": {"La 5d": {"electrons_per_atom": 2.5, "centre_eV": -2.16, "lower_mark_eV": -4.3, "upper_mark_eV": -0.5}, "La 4f": {"electrons_per_atom": 0.2, "centre_eV": -1.56, "lower_mark_eV": -3.6, "upper_mark_eV": -0.3}, "Co 3d": {"electrons_per_atom": 7.8, "centre_eV": -1.97, "lower_mark_eV": -3.5, "upper_mark_eV": -0.6}, "Cu 3d": {"electrons_per_atom": 9.7, "centre_eV": -3.39, "lower_mark_eV": -3.8, "upper_mark_eV": -2.4}}, "states_at_the_fermi_level_per_eV_per_atom": 0.5, "mean_states_per_eV_per_atom_in_ranges_from_the_fermi_level": {"−1.5 to 0 eV": 1.16, "−0.3 to 0 eV": 0.51, "0 to 0.3 eV": 0.63, "0 to 1.5 eV": 1.06}, "shares_at_the_fermi_level_percent": {"La 5d": 43, "Co 3d": 28, "La 4f": 6, "Cu 3d": 2, "the rest": 21}, "states_at_the_fermi_level_per_eV_per_atom_of_its_element": {"La 5d": 0.53, "La 4f": 0.075, "Co 3d": 0.35, "Cu 3d": 0.053}}, "ground_state": {"method": "r²SCAN", "program": "our DFT code", "energy_above_hull_meV_per_atom": 89, "magnetic_order": "antiferromagnetic"}, "notes_on_the_results": {"notes": ["Within 1.5 eV of the Fermi level the density of states, per eV and atom and averaged over about 0.1 eV, is highest (1.78) at −0.65 eV. Within 1.5 eV of the Fermi level it is lowest (0.47) at −0.05 eV.", "The remaining notes are on the crystal's structure and ground state.", "The crystal's relaxation moved far from the starting structure.", "The crystal's relaxation began in space group C2/m with 5 atoms in the primitive cell, and ended within 0.03 Å of the higher symmetry of space group Immm.", "In its magnetic order, a distortion strains the crystal by up to 0.2%, which is averaged out in the structure that is given."]}, "run_times": {"this_property": ["Our DFT code, r²SCAN single point with density of states (10 atoms, 315 k-points, 1,664-point k-mesh for the density of states, spin-polarised): 9.6 min on 16 vCPUs (Intel Xeon)."]}}